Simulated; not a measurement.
{"formula": "NiIr2Pt", "space_group": "P4mm", "property": "electric field gradients and quadrupole couplings", "method": {"name": "r²SCAN", "program": "our DFT code", "known_error": "These runs use our DFT code's usual PAW data, as the ground state did."}, "notes": ["The gradients are for atoms at rest. Vzz is the tensor's principal value of largest size. A coupling is the size of eQVzz/h, for the isotope's tabulated quadrupole moment Q (Stone, IAEA, INDC(NDS)-0833, 2021). A site's number counts its element's sites in the structure's order.", "Spin–orbit coupling is left out, which can move the gradients at and beside Ir and Pt. In our tests it moved some heavy elements' by next to nothing, and Bi's in Bi₂Se₃ by over half.", "We haven't compared a gradient at Pt with measurement, so the known error doesn't cover it.", "The gradients are those of the magnetic state, whose order, uneven filling of the orbitals or slight distortion can give a site a gradient or an asymmetry that the structure's symmetry forbids. Where it makes a site's atoms differ, the largest is given. An NQR line leaves out the hyperfine field of that order, which would split it."], "caution": "Some of these results are doubtful; see the notes after them.", "structure": {"cell": {"a": 2.714, "c": 7.393}, "sites": [["Ni", "1a", 0, 0, 0], ["Ir", "1a", 0, 0, 0.4843], ["Ir", "1b", 0.5, 0.5, 0.2335], ["Pt", "1b", 0.5, 0.5, 0.7568]], "relaxed_in": "r²SCAN", "starting_structure": "a calculated one from the Alexandria database"}, "values": {"sites": {"Ni": {"Vzz_1e21_V_per_m2": 2.73, "asymmetry": 0.0, "isotope": "61Ni", "quadrupole_coupling_size_MHz": 10.7, "highest_NQR_line_MHz": 5.34}, "Ir1": {"Vzz_1e21_V_per_m2": -0.42, "asymmetry": 0.0, "Vzz_axis": "along c", "isotope": "191Ir", "quadrupole_coupling_size_MHz": 8.26, "highest_NQR_line_MHz": 4.13}, "Ir2": {"Vzz_1e21_V_per_m2": 1.83, "asymmetry": 0.0, "Vzz_axis": "along c", "isotope": "191Ir", "quadrupole_coupling_size_MHz": 36.2, "highest_NQR_line_MHz": 18.1}, "Pt": {"Vzz_1e21_V_per_m2": 4.39, "asymmetry": 0.0}}}, "ground_state": {"method": "r²SCAN", "program": "our DFT code", "energy_above_hull_meV_per_atom": 64, "magnetic_order": "antiferromagnetic", "kind_of_order_is_decided_in_this_method": false}, "notes_on_the_results": {"notes": ["At Ir1, a coarser mesh of k-points changes the gradient by 21%.", "At Ir2, a coarser mesh of k-points changes the gradient by 7%.", "By Löwdin's projections in our DFT code, Ir1's d orbitals hold 7.88 electrons, and dxy + dx²−y² − (dxz + dyz)/2 − dz² is −0.03, with z along the axis of Vzz; Ir2's d orbitals hold 7.88 electrons, and dxy + dx²−y² − (dxz + dyz)/2 − dz² is −0.05, with z along the axis of Vzz. These counts move charge from anions to cations, so they compare only between sites with like neighbours, and to about 0.03 electron. A positive imbalance makes Vzz more positive, but uneven p orbitals, which aren't counted, often outweigh it.", "The gradient at Pt is what is left of large parts that cancel.", "The gradient at Ir1 and Ir2 is less sure than the known error says.", "The gradient at Ni is less sure than the known error says. In our repeats of gradients over 0.3 × 10²¹ V/m² that passed our other checks, our DFT code's and VASP's sizes differed by over a quarter at 17 of 48 sites of Ni, against 4% of the sites of most other elements.", "At Ni and Pt, a coarser mesh of k-points may change the gradient by up to a quarter, or by 0.04 × 10²¹ V/m² where it is small.", "The remaining notes are on the crystal's structure and ground state.", "The magnetic order is undecided, since the lowest states are too close to rank with confidence. DFT often gives a metal weak moments that the real one lacks, so this one's may not be real."]}, "run_times": {"this_property": ["Our DFT code, r²SCAN single point with electric field gradients (8 atoms, 3,584 k-points, spin-polarised): 3.4 min on 16 vCPUs (Intel Xeon).", "Our DFT code, r²SCAN single point with electric field gradients on a coarser k-mesh as a check (8 atoms, 1,690 k-points, spin-polarised): 3.2 min on 4 vCPUs (Intel Xeon).", "Our DFT code, r²SCAN single point (8 atoms, 1,944 k-points, spin-polarised): 62 s on 16 vCPUs (AMD EPYC).", "Together these used 83 vCPU-minutes."]}}